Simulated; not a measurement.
{"formula": "Hf4Co2Zn5", "space_group": "P2/m", "property": "altermagnetism and spin splitting", "method": {"name": "r²SCAN", "program": "dft", "known_error": "Its classing of a given order agreed with a second analysis for all 137 antiferromagnets in our tests, so it is as sure as the calculated order and structure."}, "notes": ["In the calculated order, spins are opposed in all of the Co–Co pairs at 2.57 Å and in none at 3.13 Å. The real crystal's pattern can be another.", "The values leave out spin–orbit coupling.", "The remaining notes are on the crystal's structure and ground state.", "r²SCAN puts the magnetic metals Cr, Fe and Co too low in energy beside many of their compounds, so one that has been made can seem unstable, most of all where that element is among its competing phases.", "r²SCAN can give a metal moments that are too large, or that the real one lacks, and can choose the wrong order."], "structure": {"cell": {"a": 6.733, "b": 3.134, "c": 8.657, "beta": 92.89}, "sites": [["Hf", "2m", 0.2649, 0, 0.551], ["Hf", "2m", 0.3412, 0, 0.1391], ["Co", "2n", 0.4356, 0.5, 0.3579], ["Zn", "1b", 0, 0.5, 0], ["Zn", "2n", 0.0548, 0.5, 0.3071], ["Zn", "2n", 0.3002, 0.5, 0.8438]], "relaxed_in": "r²SCAN", "starting_structure": "a calculated one, made by putting other elements into a structure from the Materials Project or the Crystallography Open Database and relaxing it with the learned potential PET-OMat"}, "values": {"is_altermagnet": false, "largest_spin_moment_within_a_sphere_μB": 0.65}, "ground_state": {"method": "r²SCAN", "program": "dft", "energy_above_hull_meV_per_atom": 87, "magnetic_order": "antiferromagnetic"}, "notes_on_the_results": {"notes": ["It isn't an altermagnet, since a translation takes one spin's atoms to the other's, which makes the two spins' bands the same at every k-point. None of the orders that were searched is one."]}}